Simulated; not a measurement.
{"formula": "CrNi2Pd", "space_group": "P4/mmm", "property": "plasma frequency and Fermi velocity", "method": {"name": "r²SCAN", "program": "The DFT code and BoltzTraP2 26.3.1", "known_error": "In our tests on 28 metals, its plasma frequencies missed the measured ones by 13% in the median and were mostly too high, most of all in the magnets Fe and FeSn, at 1.7 and 2.6 times the measured."}, "notes": ["BoltzTraP2 interpolated the bands from 1183 irreducible k-points. The sums over the Fermi surface are at 300 K, without spin–orbit coupling. The plasma frequency is Drude's, unscreened. All electrons are taken to have one mean free path λ, which isn't calculated. Correlations that make electrons heavier are left out.", "These are the figures of the magnetic order that is given, and can change much with that order.", "The remaining notes are on the crystal's structure and ground state.", "r²SCAN puts the magnetic metals Cr, Fe and Co too low in energy beside many of their compounds, so one that has been made can seem unstable, most of all where that element is among its competing phases.", "r²SCAN can give a metal moments that are too large, or that the real one lacks, and can choose the wrong order."], "structure": {"cell": {"a": 3.686, "c": 3.649}, "sites": [["Cr", "1a", 0, 0, 0], ["Ni", "2e", 0, 0.5, 0.5], ["Pd", "1c", 0.5, 0.5, 0]], "relaxed_in": "r²SCAN", "starting_structure": "a calculated one from the Alexandria database"}, "values": {"plasma_frequency_eV": 4.88, "rms_fermi_velocity_1e5_m_per_s": 3.56, "resistivity_times_mean_free_path_1e-16_ohm_m2": 7.95, "spin_polarisation_of_current_percent": -13}, "ground_state": {"method": "r²SCAN", "program": "dft", "energy_above_hull_meV_per_atom": 86, "magnetic_order": "ferrimagnetic"}, "notes_on_the_results": {"notes": ["The resistivity times λ is 8.04 × 10⁻¹⁶ Ω m² in the ab plane and 7.77 along c, with a harmonic mean of 7.95.", "The mean plasma frequency is 3.21 eV for the majority spin and 3.67 eV for the minority spin, which add in squares. In these sums the two spins have 0.40 and 0.48 states per eV and atom, with root-mean-square velocities of 3.48 and 3.64 × 10⁵ m/s. With one relaxation time, the current's spin polarisation is 13%, in favour of the minority spin."]}, "run_times": {"this_property": ["r²SCAN single point with band energies, 9 runs (8 atoms, 13×13×13 k-mesh, spin-polarised): from 19 s (bands at 394 k-points) to 40 s (bands at 480 k-points) on 16 vCPUs (AMD EPYC), summing to 4.4 min.", "BoltzTraP2, band interpolation and Boltzmann transport, 4 runs (8 atoms, 28 bands): from 13 s (75 irreducible k-points) to 28 s (1,183 irreducible k-points) on 4 vCPUs (AMD EPYC), summing to 73 s.", "Together these used 75 vCPU-minutes."]}}